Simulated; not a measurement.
{"formula": "GaSb", "space_group": "F-43m", "property": "the optical frequencies, with the atoms that move in each", "method": {"name": "lattice dynamics at Γ, starting from the crystal as relaxed in PBE", "program": "our DFT code", "run_in": "PBE", "as_run": ["Our DFT code calculated the vibrations at Γ by perturbation theory in PBE, for the relaxed crystal."], "in_general": "The harmonic frequencies at the zone centre of the primitive cell are calculated in the ground state's own method and magnetic order, for a metal or an insulator. They leave out the longitudinal shift, anharmonicity and the rest of the zone, so they can't show that a crystal is stable. Against 15 or more crystals' measurements, r²SCAN's and HSE06's highest frequency was typically 2 or 3% off, more if soft. Our DFT code gives the force constants, or VASP the forces on displaced atoms, from which our own scripts take them. The scripts impose the crystal's symmetry and the acoustic sum rule, and find the modes."}, "notes": ["Our DFT code calculated the vibrations at Γ by perturbation theory in PBE, for the relaxed crystal."], "values": {"lowest_optical_vibration_at_Γ_in_cm⁻¹": 210, "highest_vibration_at_Γ_without_the_longitudinal_shift_in_cm⁻¹": 210}, "structure": {"cell": {"a": 6.213}, "sites": [["Ga", "4a", 0, 0, 0], ["Sb", "4c", 0.25, 0.25, 0.25]], "relaxed_in": "PBE", "starting_structure": "a calculated one from the Materials Project"}, "notes_on_the_results": {"notes": ["Optical vibrations at Γ in cm⁻¹: 210 (×3). Its kinetic energy is 64% Ga and 36% Sb.", "Each element's frequency in cm⁻¹, if one of its atoms moved in every primitive cell, all in step, with the other atoms held, as a root mean square over sites and directions: Ga 167 and Sb 127. The root mean square of all the frequencies at Γ, with the three acoustic ones as zero, is 148 cm⁻¹."]}, "run_times": {"this_calculation": ["Our DFT code, PBE DFPT Γ-point phonons with their ground state (2 atoms, 15×15×15 k-mesh): 31 s on 4 vCPUs (Intel Xeon)."]}}